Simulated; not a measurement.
{"formula": "Ti4O7", "space_group": "P1", "property": "band gap", "method": {"name": "HSE06, without phonons or spin–orbit coupling", "program": "dft", "known_error": "In our tests on seven magnetic oxides of Ti or V, HSE06's gap was 0.9 to 2.2 eV wider than the measured one."}, "notes": ["The least direct gap is taken within one spin.", "HSE06 can hold up moments and open a false gap in a compound that is really a metal, as many with one d electron or a mixed valence are.", "Coordinates of k are in the reciprocal axes of the conventional cell.", "The remaining notes are on the crystal's structure and ground state.", "r²SCAN+U can choose the wrong magnetic order, or give one to a crystal that really has none.", "A U can give moments to a compound with one d electron that really has none, as it does the metal SrVO₃, and VO₂, whose ions really pair.", "With a U, an order of the d orbitals can distort a crystal far more than it really does."], "caution": "Some of these results are doubtful; see the notes after them.", "values": {"band_gap_eV": 1.21, "gap_type": "between opposite spins", "valence_top_at": "zone-boundary point k = (0, 0, 0.5)", "conduction_bottom_at": "zone-boundary point k = (−0.5, 0.5, 0.5)", "least_direct_gap_eV": 1.28, "least_direct_gap_at": "zone-boundary point k = (0.5, −0.5, 0)", "sizes_of_the_largest_moments_within_atomic_spheres_μB": {"Ti": 0.65}}, "measured": ["Measured on Ti4O7 (phase not stated): optical gap 0.25 eV (low-temperature phase, approximate, optical absorption onset)."], "structure": {"cell": {"a": 5.661, "b": 7.13, "c": 12.527, "alpha": 94.59, "beta": 95.23, "gamma": 108.78}, "sites": [["Ti", "1a", 0, 0, 0], ["Ti", "1a", 0.0003, 0.5053, 0.5045], ["Ti", "1a", 0.014, 0.0053, 0.5047], ["Ti", "1a", 0.017, 0.5071, 0.0072], ["Ti", "1a", 0.3769, 0.3905, 0.4007], ["Ti", "1a", 0.3848, 0.8895, 0.9011], ["Ti", "1a", 0.3897, 0.8901, 0.4019], ["Ti", "1a", 0.3955, 0.3942, 0.9036], ["Ti", "1a", 0.475, 0.7848, 0.1389], ["Ti", "1a", 0.4785, 0.2968, 0.6395], ["Ti", "1a", 0.481, 0.7945, 0.6367], ["Ti", "1a", 0.482, 0.2801, 0.1382], ["Ti", "1a", 0.911, 0.5987, 0.2697], ["Ti", "1a", 0.9153, 0.5959, 0.7664], ["Ti", "1a", 0.9179, 0.1028, 0.774], ["Ti", "1a", 0.9216, 0.0996, 0.2678], ["O", "1a", 0.0156, 0.3893, 0.3458], ["O", "1a", 0.0254, 0.8812, 0.8465], ["O", "1a", 0.1057, 0.6492, 0.6449], ["O", "1a", 0.1174, 0.1462, 0.1417], ["O", "1a", 0.1652, 0.3014, 0.5352], ["O", "1a", 0.1823, 0.8084, 0.0395], ["O", "1a", 0.218, 0.5847, 0.8691], ["O", "1a", 0.2244, 0.0835, 0.3682], ["O", "1a", 0.2894, 0.246, 0.7664], ["O", "1a", 0.2906, 0.7438, 0.2628], ["O", "1a", 0.3626, 0.006, 0.5613], ["O", "1a", 0.3746, 0.5109, 0.0642], ["O", "1a", 0.3956, 0.6626, 0.477], ["O", "1a", 0.4086, 0.1676, 0.9814], ["O", "1a", 0.5405, 0.4318, 0.2763], ["O", "1a", 0.5635, 0.9524, 0.7847], ["O", "1a", 0.5844, 0.077, 0.1841], ["O", "1a", 0.607, 0.5942, 0.6935], ["O", "1a", 0.6665, 0.3852, 0.508], ["O", "1a", 0.6694, 0.878, 0.0082], ["O", "1a", 0.73, 0.5163, 0.9025], ["O", "1a", 0.7341, 0.0125, 0.4023], ["O", "1a", 0.7888, 0.8026, 0.2152], ["O", "1a", 0.8081, 0.3199, 0.7234], ["O", "1a", 0.8262, 0.4403, 0.1211], ["O", "1a", 0.848, 0.9603, 0.6203], ["O", "1a", 0.9877, 0.7378, 0.4309], ["O", "1a", 0.9971, 0.2342, 0.9312]], "relaxed_in": "r²SCAN+U (U = 1.4 eV on Ti)", "starting_structure": "a calculated one from the Alexandria database"}, "ground_state": {"method": "r²SCAN+U", "program": "dft", "energy_above_hull_meV_per_atom": 4, "band_gap_eV": 0.63, "magnetic_order": "ferrimagnetic", "kind_of_order_is_decided_in_this_method": false}, "notes_on_the_results": {"notes": ["Those differ slightly, which adds to the error of any difference between the runs, and can by itself fail a check.", "The valence top is in the spin of the negative moments, and the conduction bottom in the other.", "The remaining notes are on the crystal's structure and ground state.", "The crystal's relaxation began in space group P-1 with 44 atoms in the primitive cell, and didn't keep that symmetry.", "Learned potentials relaxed some other structures of this formula and put them higher, and DFT didn't calculate them, so one may still be lower.", "Against the structure on which the magnetic orders were first compared, the lowest one's relaxation shifts atoms by up to 0.10 Å."]}, "run_times": {"this_property": ["r²SCAN+U single point, 2 runs (44 atoms, 100 k-points, spin-polarised): 6.0 to 8.1 min each on 16 vCPUs (AMD EPYC).", "r²SCAN+U single point (44 atoms, 100 k-points, spin-polarised): 3.3 min on 16 vCPUs (AMD EPYC).", "HSE06 single point with band energies (44 atoms, 18 k-points, bands at 9 k-points, spin-polarised): 2.7 min on 32 vCPUs (AMD EPYC).", "Together these used 6.1 vCPU-hours."]}}